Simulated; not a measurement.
{"formula": "Cs4NpO5", "space_group": "I4", "property": "magnetic ground state among collinear orders", "method": {"name": "r²SCAN+rVV10", "program": "dft", "known_error": "On compounds of Ce, Yb and the actinides in our tests, it told rightly whether a magnet has a net moment or is an antiferromagnet in 29 of 41, and gave moments to 30 of 43 that have no magnetic order."}, "notes": ["The moments are spins alone, and a site's is that within a sphere whose radius is about 0.4 of its atom's shortest bond.", "A label such as O2 counts that element's sites, in the structure's order.", "The values with spin–orbit coupling rest on a further run, with no atom moved and the spins started along c. All the others leave it out. A small change in an actinide's spin doesn't show that the coupling matters little.", "A partly filled 5f shell has several states in r²SCAN, and a calculation can end in one that is up to 0.1 eV per atom above the lowest, with another gap and another ranking of the magnetic orders.", "The moments on neptunium are the spins alone, without the orbital moment, which opposes the spin and is usually as large or larger. The real moments on neptunium, and their order, may be quite different, or they may vanish.", "r²SCAN puts the filled 5f levels of neptunium too high and the empty ones too low, so the real gap may be much wider than r²SCAN's, as it was by 1.5 to 2 eV in our tests of three dioxides.", "With spin–orbit coupling a gap in r²SCAN+rVV10 is usually too narrow, so it needn't be nearer the real one than the gap without."], "caution": "Some of these results are doubtful; see the notes after them.", "values": {"magnetic_order": "antiferromagnetic", "kind_of_order_is_decided_in_this_method": false, "net_moment_μB_per_formula_unit": 0.0, "site_moments_μB": {"Np": [0.97, -0.97], "O2": [0.05, -0.05]}, "with_spin_orbit": {"sizes_of_spin_moments_μB": {"Np": 0.89}}, "without_it_on_the_same_k_points": {"sizes_of_spin_moments_μB": {"Np": 0.97}}, "list_of_orders": [{"order": "the ground state's order (spins opposed in all of the Np–Np pairs at 5.74 Å and half at 6.97 Å)", "energy_meV_per_magnetic_atom": -0.4}, {"order": "spins opposed in none of the Np–Np pairs at 5.74 Å and half at 6.97 Å", "energy_meV_per_magnetic_atom": 0.0}, {"order": "parallel spins", "energy_meV_per_magnetic_atom": 0}, {"order": "spins opposed in none of the Np–Np pairs at 5.74 Å and all at 6.97 Å", "energy_meV_per_magnetic_atom": 0.0}]}, "structure": {"cell": {"a": 8.978, "c": 5.744}, "sites": [["Cs", "8c", 0.0927, 0.3025, 0], ["Np", "2a", 0, 0, 0.481], ["O", "2a", 0, 0, 0.1172], ["O", "8c", 0.0764, 0.2084, 0.4977]], "relaxed_in": "r²SCAN+rVV10", "starting_structure": "a calculated one from the Alexandria database"}, "ground_state": {"method": "r²SCAN+rVV10", "program": "dft", "energy_above_hull_meV_per_atom": 49}, "notes_on_the_results": {"notes": ["By their coarse meshes of k-points, the list's energies can be several meV off.", "The lowest orders that were compared lie within 1 meV per magnetic atom of each other, so in this method the crystal would order only below about 10 K, if at all, unless other pairs of spins couple more strongly.", "The crystal lies 49 meV per atom above another structure of this formula, one built by analogy with a form of Tl₄NpO₅, in space group I4/m.", "The magnetic order is undecided, since the lowest states are too close to rank with confidence. One of them has a net moment of 1.0 μB per formula unit, and the values are for another. Spins are opposed in all of the Np–Np pairs at 5.74 Å and in half at 6.97 Å. The spins form alternating (101) layers, 4.8 Å apart.", "This is the lowest state found from five collinear starts. The list's distances and energies, per Np, are from rougher runs with fewer k-points, on the structure relaxed from parallel spins. With the full k-points, and relaxed only where that promised a gain, this state lies 0.4 meV per Np below parallel spins. Relaxing this order promised next to no gain, so its structure is the one to which the parallel start relaxed. The gap depends on the order: in r²SCAN+rVV10 and on the same k-points, another state, with a net moment of 1.0 μB per formula unit, has a gap that is 0.16 eV narrower. The list leaves out the state without moments, which lies at +644."]}}